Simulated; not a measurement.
{"series": "added X (15.9 per nm², or 1 for each (1×1) cell of the unreconstructed face), on Ru(0001), with a quarter layer of O in hcp hollows (2×2)", "what_changes": "the halogen X", "about": "These values are gathered from the members' own records, and the series may have further members that aren't given here. A pair of members is compared in the methods that have both. The methods disagree on it if two put it in opposite orders, each by more than any stated margin, and it's otherwise too close to tell if one is within that margin. Signs are counted likewise. A percentage is null where the mean size is within the margin. Agreement between methods doesn't show that they're right.", "quantities": [{"quantity": "the mean energy of 1/2 X₂(g) → X(surface), in eV", "methods_and_checks": ["r²SCAN+rVV10, on the lowest structures that a search on learned potentials and DFT's relaxations found. A mean or a change counts from the starting surface. RPBE and rev-vdW-DF2 are single points on the r²SCAN+rVV10 structures and lattice, and of those only rev-vdW-DF2 has dispersion. The cell keeps the untreated lattice, so a modified layer can be strained. Energies have no zero-point, thermal or spin–orbit terms, and none is a barrier. Against measurements, r²SCAN+rVV10 overbound atoms on metals by a mean 12% of their bonds (28% for halogens), where RPBE erred by 5%, and its shifts of levels were off by 38%. Both missed our marks."], "members": [{"member": "F", "note": "Back bonds broken in the cell: 20. Added atoms that lie beneath a neighbour: 4. The starting surface's adsorbed O counts among its own atoms, so an O's hop to another site also breaks back bonds. Atoms other than H, N, O, S and halogens that lie over 1.2 Å from the starting places that they best match: 2 Ru (up to 5.3 Å; 2 lifted by over 1.5 Å, and at most 3.3). New bonds among the surface's own atoms: 4 Ru–O.", "r²SCAN+rVV10": -2.65, "RPBE": -2.1, "rev-vdW-DF2": -2.41}, {"member": "Cl", "note": "Back bonds broken in the cell: 26. Added atoms that lie beneath a neighbour: 3. The starting surface's adsorbed O counts among its own atoms, so an O's hop to another site also breaks back bonds. Atoms other than H, N, O, S and halogens that lie over 1.2 Å from the starting places that they best match: 3 Ru (up to 5.8 Å; 3 lifted by over 1.5 Å, and at most 5.6). New bonds among the surface's own atoms: 1 Ru–O.", "r²SCAN+rVV10": -1.21, "RPBE": -0.6, "rev-vdW-DF2": -1.02}], "agreement": {"margin": 0.03, "all methods": {"on_each_member's_sign": {"agree": 2, "disagree": 0}, "on_each_pair's_order": {"agree": 1, "disagree": 0}}, "RPBE against r²SCAN+rVV10": {"on_each_member's_sign": {"agree": 2, "disagree": 0}, "on_each_pair's_order": {"agree": 1, "disagree": 0}, "mean_difference": 0.58, "mean_absolute_difference_as_percent_of_the_mean_size": 30.1, "mean_absolute_difference_in_changes_between_members_as_percent_of_their_mean_size": 4.2}, "rev-vdW-DF2 against r²SCAN+rVV10": {"on_each_member's_sign": {"agree": 2, "disagree": 0}, "on_each_pair's_order": {"agree": 1, "disagree": 0}, "mean_difference": 0.215, "mean_absolute_difference_as_percent_of_the_mean_size": 11.1, "mean_absolute_difference_in_changes_between_members_as_percent_of_their_mean_size": 3.5}}}, {"quantity": "the change of the work function, in eV", "methods_and_checks": ["r²SCAN+rVV10, on the lowest structures that a search on learned potentials and DFT's relaxations found. A mean or a change counts from the starting surface. RPBE and rev-vdW-DF2 are single points on the r²SCAN+rVV10 structures and lattice, and of those only rev-vdW-DF2 has dispersion. The cell keeps the untreated lattice, so a modified layer can be strained. Energies have no zero-point, thermal or spin–orbit terms, and none is a barrier. Against measurements, r²SCAN+rVV10 overbound atoms on metals by a mean 12% of their bonds (28% for halogens), where RPBE erred by 5%, and its shifts of levels were off by 38%. Both missed our marks. A rebuilt layer's shift of levels depends on the structure that its search ended in, which all the methods share. In 76 such layers a second search moved it by a mean 22% (0.24 eV) in r²SCAN+rVV10, and by up to 2 eV, with a change of sign. It moved 78 plain overlayers' shifts by a mean 4%, and seven of those by 0.05 to 0.5 eV."], "members": [{"member": "F", "r²SCAN+rVV10": 2.67, "RPBE": 2.49, "rev-vdW-DF2": 2.38}, {"member": "Cl", "r²SCAN+rVV10": 1.07, "RPBE": 1.13, "rev-vdW-DF2": 0.93}], "agreement": {"margin": 0.03, "all methods": {"on_each_member's_sign": {"agree": 2, "disagree": 0}, "on_each_pair's_order": {"agree": 1, "disagree": 0}}, "RPBE against r²SCAN+rVV10": {"on_each_member's_sign": {"agree": 2, "disagree": 0}, "on_each_pair's_order": {"agree": 1, "disagree": 0}, "mean_difference": -0.06, "mean_absolute_difference_as_percent_of_the_mean_size": 6.4, "mean_absolute_difference_in_changes_between_members_as_percent_of_their_mean_size": 15.0}, "rev-vdW-DF2 against r²SCAN+rVV10": {"on_each_member's_sign": {"agree": 2, "disagree": 0}, "on_each_pair's_order": {"agree": 1, "disagree": 0}, "mean_difference": -0.215, "mean_absolute_difference_as_percent_of_the_mean_size": 11.5, "mean_absolute_difference_in_changes_between_members_as_percent_of_their_mean_size": 9.4}}}, {"quantity": "the energy to take off RuX₂(g), in eV", "methods_and_checks": ["r²SCAN+rVV10. Each value is one local removal from the lowest structure that a search found, with ligands from within 5 Å. What stays behind was only relaxed, so a value is an upper bound, and can jump by several eV between members with the atom that was within reach and how well its hole heals. All the methods share those structures, so their agreement doesn't make such a jump a trend in etching. None has been checked against a measurement. RPBE and rev-vdW-DF2 are single points on the r²SCAN+rVV10 structures and lattice, and of those only rev-vdW-DF2 has dispersion. The cell keeps the untreated lattice, so a modified layer can be strained. Energies have no zero-point, thermal or spin–orbit terms, and none is a barrier."], "members": [{"member": "F", "note": "Bonds cut: 1 Ru–Ru, 1 Ru–O and 3 Ru–F. It had 2 of its 2 ligands already.", "r²SCAN+rVV10": 3.9, "RPBE": 2.57, "rev-vdW-DF2": 4.04}, {"member": "Cl", "note": "Bonds cut: 1 Ru–Ru, 1 Ru–O and 2 Ru–Cl. It had 2 of its 2 ligands already.", "r²SCAN+rVV10": 3.01, "RPBE": 1.4, "rev-vdW-DF2": 3.16}], "agreement": {"margin": 0.03, "all methods": {"on_each_member's_sign": {"agree": 2, "disagree": 0}, "on_each_pair's_order": {"agree": 1, "disagree": 0}}, "RPBE against r²SCAN+rVV10": {"on_each_member's_sign": {"agree": 2, "disagree": 0}, "on_each_pair's_order": {"agree": 1, "disagree": 0}, "mean_difference": -1.47, "mean_absolute_difference_as_percent_of_the_mean_size": 42.5, "mean_absolute_difference_in_changes_between_members_as_percent_of_their_mean_size": 31.5}, "rev-vdW-DF2 against r²SCAN+rVV10": {"on_each_member's_sign": {"agree": 2, "disagree": 0}, "on_each_pair's_order": {"agree": 1, "disagree": 0}, "mean_difference": 0.145, "mean_absolute_difference_as_percent_of_the_mean_size": 4.2, "mean_absolute_difference_in_changes_between_members_as_percent_of_their_mean_size": 1.1}}}, {"quantity": "the energy to take off RuO₂X₂(g), in eV", "methods_and_checks": ["r²SCAN+rVV10. Each value is one local removal from the lowest structure that a search found, with ligands from within 5 Å. What stays behind was only relaxed, so a value is an upper bound, and can jump by several eV between members with the atom that was within reach and how well its hole heals. All the methods share those structures, so their agreement doesn't make such a jump a trend in etching. None has been checked against a measurement. RPBE and rev-vdW-DF2 are single points on the r²SCAN+rVV10 structures and lattice, and of those only rev-vdW-DF2 has dispersion. The cell keeps the untreated lattice, so a modified layer can be strained. Energies have no zero-point, thermal or spin–orbit terms, and none is a barrier."], "members": [{"member": "F", "note": "Bonds cut: 5 Ru–O, 1 Ru–Ru and 3 Ru–F. It had 3 of its 4 ligands, and took 1 from other atoms.", "r²SCAN+rVV10": 3.46, "RPBE": 0.65, "rev-vdW-DF2": 2.8}, {"member": "Cl", "note": "Bonds cut: 4 Ru–Cl and 5 Ru–O. It had 3 of its 4 ligands, and took 1 from other atoms.", "r²SCAN+rVV10": 4.33, "RPBE": 0.94, "rev-vdW-DF2": 3.46}], "agreement": {"margin": 0.03, "all methods": {"on_each_member's_sign": {"agree": 2, "disagree": 0}, "on_each_pair's_order": {"agree": 1, "disagree": 0}}, "RPBE against r²SCAN+rVV10": {"on_each_member's_sign": {"agree": 2, "disagree": 0}, "on_each_pair's_order": {"agree": 1, "disagree": 0}, "mean_difference": -3.1, "mean_absolute_difference_as_percent_of_the_mean_size": 79.6, "mean_absolute_difference_in_changes_between_members_as_percent_of_their_mean_size": 66.7}, "rev-vdW-DF2 against r²SCAN+rVV10": {"on_each_member's_sign": {"agree": 2, "disagree": 0}, "on_each_pair's_order": {"agree": 1, "disagree": 0}, "mean_difference": -0.765, "mean_absolute_difference_as_percent_of_the_mean_size": 19.6, "mean_absolute_difference_in_changes_between_members_as_percent_of_their_mean_size": 24.1}}}, {"quantity": "the energy to take off RuOX₄(g), in eV", "methods_and_checks": ["r²SCAN+rVV10. Each value is one local removal from the lowest structure that a search found, with ligands from within 5 Å. What stays behind was only relaxed, so a value is an upper bound, and can jump by several eV between members with the atom that was within reach and how well its hole heals. All the methods share those structures, so their agreement doesn't make such a jump a trend in etching. None has been checked against a measurement. RPBE and rev-vdW-DF2 are single points on the r²SCAN+rVV10 structures and lattice, and of those only rev-vdW-DF2 has dispersion. The cell keeps the untreated lattice, so a modified layer can be strained. Energies have no zero-point, thermal or spin–orbit terms, and none is a barrier."], "members": [{"member": "F", "note": "Bonds cut: 1 Ru–Ru, 4 Ru–F and 2 Ru–O. It had 5 of its 5 ligands, but by the net change it left 1 of those behind, and took 1 from other atoms.", "r²SCAN+rVV10": 2.88, "RPBE": 1.03, "rev-vdW-DF2": 2.32}, {"member": "Cl", "note": "Bonds cut: 1 Ru–Ru, 3 Ru–Cl and 1 Ru–O. It had 5 of its 5 ligands, but by the net change it left 1 of those behind, and took 1 from other atoms.", "r²SCAN+rVV10": 3.37, "RPBE": 1.42, "rev-vdW-DF2": 2.83}], "agreement": {"margin": 0.03, "all methods": {"on_each_member's_sign": {"agree": 2, "disagree": 0}, "on_each_pair's_order": {"agree": 1, "disagree": 0}}, "RPBE against r²SCAN+rVV10": {"on_each_member's_sign": {"agree": 2, "disagree": 0}, "on_each_pair's_order": {"agree": 1, "disagree": 0}, "mean_difference": -1.9, "mean_absolute_difference_as_percent_of_the_mean_size": 60.8, "mean_absolute_difference_in_changes_between_members_as_percent_of_their_mean_size": 20.4}, "rev-vdW-DF2 against r²SCAN+rVV10": {"on_each_member's_sign": {"agree": 2, "disagree": 0}, "on_each_pair's_order": {"agree": 1, "disagree": 0}, "mean_difference": -0.55, "mean_absolute_difference_as_percent_of_the_mean_size": 17.6, "mean_absolute_difference_in_changes_between_members_as_percent_of_their_mean_size": 4.1}}}]}